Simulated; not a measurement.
{"formula": "GaAlAs2", "space_group": "P-4m2", "property": "a dopant's or impurity's charge states, levels and formation energy", "of": {"defect": "Zr on Al's site"}, "series": ["Guests on Al's site in GaAlAs2 (P-4m2)", "Zr on Al's site in different crystals"], "results": {"r²SCAN": {"method": {"name": "r²SCAN supercell at one k-point, searched from several starting structures in PBEsol, corrected for its size, and set against HSE06's band edges, with the energies of the states that are stable or nearly so from a larger supercell of 96 atoms at four k-points", "program": "VASP 6.6.1 for the supercells and the alignment of the band edges, and our DFT code for the host's permittivities, gap in HSE06 and competing phases, with our own scripts for the search, the relaxations and the size correction", "known_error": "As it's run here, against 33 measured levels of 4d and 5d metals on a site (21 in Si or Ge), this method was 0.18 eV off on average, or 14% of the gap (35% at worst), and mostly too high, where guessing mid-gap is 26% off. Any that it didn't find in the gap (5) count as at its edge. That passed our mark. As it's run here, 16 levels of single donors were 0.12 eV from measured ones on average, or 39% of their mean depth. It gave no value for 4 more, which may be the harder ones. The tests of the method as it's run here weren't blind: the calculation, and our rules for which values count, were refined after results on those cases had been seen, though nothing was fitted to them. With earlier builds and no larger supercell, a blind test missed our pass mark on 20 donors, whose depths were 0.15 eV from measured ones on average (75% of the mean depth). Formation energies were checked only for 8 interstitial 3d metals in Si, and were 0.43 eV (16%) from measured ones on average, and mostly too low.", "formation_energies": "They are VASP's, all shifted by under 0.01 eV, which is our DFT code's difference from it on single points at a charge of +1, each with its own elements. That is because VASP's PAW files here are lighter."}, "values": {"host_band_gap_in_HSE06_eV": 1.85, "stable_charges": [1, 0], "transition_levels": [{"charges": "+1/0", "above_valence_band_eV": 1.24, "below_conduction_band_eV": 0.61}], "formation_energy_with_fermi_level_at_valence_band_top_eV": {"+1": 1.31, "0": 2.55, "-1": 4.44, "-2": 7.1}, "formation_energy_with_fermi_level_in_mid_gap_eV": 2.24, "growth_for_these_energies": {"favours_the_defect": "most", "chemical_potentials_from_elements_at_0_K_eV": {"Zr": -1.85, "Al": -0.42}, "in_equilibrium_with": ["solid AlAs from the Materials Project", "solid ZrAs from the Materials Project"]}, "unpaired_electrons": {"+1": 0, "0": 1}, "capture_of_a_carrier": {"check_of_the_relaxation_energy": {"method": "r²SCAN in VASP, on its own structures, corrected for each cell's size", "in_the_first_supercell_at_one_k_point_eV": 0.1, "in_96_atoms_with_four_k_points_eV": 0.1}, "charge_before": 0, "captures": "hole", "zero_phonon_line_eV": 1.24, "relaxation_energy_eV": 0.1, "mean_phonon_energy_meV": null, "huang_rhys_factor": null, "classical_barrier_to_nonradiative_capture_eV": null, "emission_peak_if_radiative_eV": 1.13, "emission_width_at_300_K_eV": 0.17}}, "bader_charges": {"method": "Bader's partition of r²SCAN's density in our DFT code, on VASP's structures and spins, in units of e. They are usually much smaller than formal charges.", "by_the_cell's_charge": {"+1": {"guest": 1.79, "atom_that_it_replaces": 2.11, "nearest_neighbours": [{"element": "As", "count": 4, "mean_charge": -1.29, "in_the_perfect_crystal": -1.45}]}, "0": {"guest": 1.61, "atom_that_it_replaces": 2.11, "nearest_neighbours": [{"element": "As", "count": 4, "mean_charge": -1.32, "in_the_perfect_crystal": -1.45}]}}}, "second_code": {"method": "Our DFT code repeated the stable states in r²SCAN as single points on VASP's structures and spins, with its own PAW files and its own energies of the elements. It then searched each for a lower electronic state, with the spin free and the atoms held. The structures, the band edges, any change in a larger supercell and any hydrogen-like estimate are taken from the first calculation, so those aren't checked.", "levels_above_valence_band": {"(+1/0)": {"VASP_eV": 1.24, "dft_eV": 1.24, "difference_as_percent_of_the_gap": 0.2}}, "formation_energy_from_the_elements_in_mid_gap": {"VASP_eV": 0.81, "dft_eV": 0.81, "difference_as_percent": 0.1}, "search_by_charge": {"+1": "It found no state more than 0.05 eV lower.", "0": "It found no state more than 0.05 eV lower."}}, "g0w0": {"method": "Our DFT code ran G₀W₀ from r²SCAN, without spin–orbit coupling, on the host's own cell, with a k-mesh of 4×4×3, and on the defect's closed shells, with the supercell's 48 sites and one k-point. A closed shell's quasiparticle gives the level with the atoms held, and our own code corrects that for the cell's size, taking its charge as a point. VASP's energy of the relaxation that follows is added where an electron leaves, and subtracted where one arrives. A level that takes several electrons at once is the mean of its steps. These levels weren't converged in the cell's size or checked against measurements, and a d or f level can depend strongly on the functional from which G₀W₀ starts.", "host's_gap_eV": 2.04, "levels": {"(+1/0)": {"r²SCAN's_level_as_percent_of_HSE06's_gap": 67, "G₀W₀'s_level_above_its_valence_band_eV": 1.41, "as_percent_of_its_gap": 69, "steps": [{"from_charge": 1, "to_charge": 0, "G₀W₀'s_level_with_the_atoms_held_eV": 1.49, "r²SCAN's_relaxation_energy_eV": 0.09, "change_in_a_larger_supercell_eV": 0.01}]}}}}, "HSE06": {"method": {"name": "HSE06 supercell at one k-point, with the atoms relaxed from where r²SCAN left them after a search in PBEsol, and corrected for its size, with r²SCAN's changes of energy in a larger supercell of 96 atoms at four k-points", "program": "Our DFT code, after the semilocal runs in VASP 6.6.1, with our own scripts for the search, the relaxations and the size correction", "known_error": "As it's run here, against 33 measured levels of 4d and 5d metals on a site (21 in Si or Ge), this method was 0.12 eV off on average, or 10% of the gap (32% at worst), and mostly too high, where guessing mid-gap is 26% off. Any that it didn't find in the gap (6) count as at its edge. That passed our mark. As it's run here, 19 levels of single donors were 0.10 eV from measured ones on average, or 32% of their mean depth. It gave no value for 1 more, which may be the harder ones. The tests of the method as it's run here weren't blind: the calculation, and our rules for which values count, were refined after results on those cases had been seen, though nothing was fitted to them. With an earlier build of VASP, no larger supercell and the atoms held, a blind test missed our pass mark on 20 donors, whose depths were 0.13 eV from measured ones on average (59% of the mean depth)."}, "values": {"host_band_gap_eV": 1.85, "stable_charges": [1, 0], "transition_levels": [{"charges": "+1/0", "above_valence_band_eV": 1.21, "below_conduction_band_eV": 0.64}], "capture_of_a_carrier": {"check_of_the_relaxation_energy": {"method": "r²SCAN in VASP, on its own structures, corrected for each cell's size", "in_the_first_supercell_at_one_k_point_eV": 0.1, "in_96_atoms_with_four_k_points_eV": 0.1}, "charge_before": 0, "captures": "hole", "zero_phonon_line_eV": 1.21, "relaxation_energy_eV": 0.1, "mean_phonon_energy_meV": null, "huang_rhys_factor": null, "classical_barrier_to_nonradiative_capture_eV": null, "emission_peak_if_radiative_eV": 1.11, "emission_width_at_300_K_eV": 0.17}}}, "DD-RSH-CAM": {"method": {"name": "DD-RSH-CAM supercell at one k-point, with the atoms relaxed from where r²SCAN left them after a search in PBEsol, and corrected for its size, with r²SCAN's changes of energy in a larger supercell of 96 atoms at four k-points", "program": "Our DFT code, after the semilocal runs in VASP 6.6.1, with our own scripts for the search, the relaxations and the size correction", "known_error": "As it's run here, against 31 measured levels of 4d and 5d metals on a site (21 in Si or Ge), this method was 0.17 eV off on average, or 13% of the gap (32% at worst), and mostly too high, where guessing mid-gap is 25% off. Any that it didn't find in the gap (6) count as at its edge. That passed our mark. It gave no value for 2 more. As it's run here, 20 levels of single donors were 0.15 eV from measured ones on average, or 50% of their mean depth, and mostly too deep. The tests of the method as it's run here weren't blind: the calculation, and our rules for which values count, were refined after results on those cases had been seen, though nothing was fitted to them. With an earlier build of VASP, no larger supercell and the atoms held, a blind test missed our pass mark on 17 donors, whose depths were 0.19 eV from measured ones on average (79% of the mean depth)."}, "values": {"host_band_gap_eV": 2.01, "stable_charges": [1, 0, -1], "transition_levels": [{"charges": "+1/0", "above_valence_band_eV": 1.27, "below_conduction_band_eV": 0.74}, {"charges": "0/-1", "above_valence_band_eV": 1.97, "below_conduction_band_eV": 0.04}], "capture_of_a_carrier": {"check_of_the_relaxation_energy": {"method": "r²SCAN in VASP, on its own structures, corrected for each cell's size", "in_the_first_supercell_at_one_k_point_eV": 0.1, "in_96_atoms_with_four_k_points_eV": 0.1}, "charge_before": 0, "captures": "hole", "zero_phonon_line_eV": 1.27, "relaxation_energy_eV": 0.11, "mean_phonon_energy_meV": null, "huang_rhys_factor": null, "classical_barrier_to_nonradiative_capture_eV": null, "emission_peak_if_radiative_eV": 1.17, "emission_width_at_300_K_eV": 0.18}}}}, "agreement": "The functionals r²SCAN, HSE06 and DD-RSH-CAM agree that this defect can turn positive (a donor level), but not on whether it can also turn negative (an acceptor level): in r²SCAN and HSE06 it is stable at a charge of +1 and 0; in DD-RSH-CAM at +1, 0 and −1. A level counts here however deep it is, and needn't dope the crystal. The one level that can be compared is (+1/0): r²SCAN, HSE06 and DD-RSH-CAM put it 67%, 65% and 63% of the way up their gaps, and differ by 4% of the gap. These results aren't independent: the hybrids start from r²SCAN's structures and spins, or from each other's, and try no other charge, and r²SCAN takes HSE06's band edges.", "formation_energy_from_the_elements_in_mid_gap": {"about": "The guest comes from its element at 0 K, and any atom that it replaces returns to its own, so no compound limits their chemical potentials. The Fermi level is in the middle of HSE06's gap, and each method has its own lowest charge there. The elements have r²SCAN's structures and magnetic orders in each method, but for weak moments and moves worth under 0.05 eV, and any change that r²SCAN found in a larger supercell is added in each. Unless it's noted otherwise, the r²SCAN and rev-vdW-DF2 values are VASP's, shifted by our DFT code's difference from it on single points in r²SCAN. The HSE06 value comes from the same code and supercells as its levels, with no dispersion forces. The rev-vdW-DF2 value comes from single points in VASP on r²SCAN's structures and spins, at each charge within 0.5 eV of the lowest in r²SCAN. HSE06's and rev-vdW-DF2's formation energies haven't been checked against measurements. HSE06's value rests on elemental Zr, and a hybrid is poorly suited to a metal with partly filled d bands.", "r²SCAN": {"program": "VASP, shifted towards our DFT code", "charge": 1, "energy_eV": 0.81}, "HSE06": {"program": "our DFT code", "charge": 1, "energy_eV": 0.94, "by_charge_with_fermi_level_at_valence_band_top_eV": {"+1": 0.02, "0": 1.23}}, "rev-vdW-DF2": {"program": "VASP, shifted towards our DFT code", "charge": 1, "energy_eV": 1.1}, "agreement": {"on_the_sign": "they agree", "spread_eV": 0.29, "spread_as_percent_of_the_mean_size": 31}}, "explaining_quantities": {"about": "These are for the first supercell, and the charges that came out stable, except those whose energy is only an estimate. Each functional relaxes from the last one's structure, and stops once it's predicted to gain under 8 meV more (16 in r²SCAN, after its first step), so distances may be a few hundredths of an Å off its own minimum, or still the last one's. One k-point can split bonds that should be equal, by as much as 6% for a soft centre in a narrow gap, and so a splitting of that size doesn't show a real distortion. A guest's move off its site may be false too. Orbitals are Kohn–Sham ones at the supercell's one k-point, which misses the band edges, and count from that functional's own valence-band top with no correction for the cell's charge, so they aren't transition levels. The nearest atoms needn't all be bonded.", "host_band_edges_on_r²SCAN's_structure_with_the_mean_potentials_aligned": {"r²SCAN": {"valence_band_top_eV": 0.0, "conduction_band_bottom_eV": 1.45}, "HSE06": {"valence_band_top_eV": -0.2, "conduction_band_bottom_eV": 1.65}}, "host_static_permittivity_in_r²SCAN_principal_values": [11.8, 11.8, 11.8], "r²SCAN": {"moments_and_shares": "within VASP's atomic spheres", "nearest_atoms_of_the_replaced_atom_Å": {"As": [2.45, 2.45, 2.46, 2.45]}, "by_charge": {"+1": {"nearest_atoms_Å": {"As": [2.6, 2.6, 2.6, 2.61]}, "guest_off_its_site_Å": 0.03, "largest_move_of_a_host_atom_Å": 0.17, "the_cell's_moment_μB": 0, "highest_filled_orbital": {"eV": -0.29, "percent_on_the_guest": 4}, "lowest_empty_orbital": {"eV": 1.27, "percent_on_the_guest": 66}}, "0": {"nearest_atoms_Å": {"As": [2.61, 2.62, 2.62, 2.62]}, "guest_off_its_site_Å": 0.05, "largest_move_of_a_host_atom_Å": 0.2, "the_cell's_moment_μB": 1, "moment_on_the_guest_μB": 0.52, "highest_filled_orbital": {"eV": 1.1, "percent_on_the_guest": 69}, "lowest_empty_orbital": {"eV": 1.61, "percent_on_the_guest": 65}}}}, "HSE06": {"moments_and_shares": "Hirshfeld's and Voronoi's, in our DFT code", "nearest_atoms_of_the_replaced_atom_Å": {"As": [2.45, 2.45, 2.46, 2.45]}, "by_charge": {"+1": {"nearest_atoms_Å": {"As": [2.57, 2.57, 2.58, 2.58]}, "guest_off_its_site_Å": 0.03, "largest_move_of_a_host_atom_Å": 0.15, "the_cell's_moment_μB": 0, "highest_filled_orbital": {"eV": -0.33, "percent_on_the_guest": 2}, "lowest_empty_orbital": {"eV": 1.69, "percent_on_the_guest": 45}}, "0": {"no_atom_moved_in_this_functional": true, "nearest_atoms_Å": {"As": [2.6, 2.6, 2.6, 2.6]}, "guest_off_its_site_Å": 0.04, "largest_move_of_a_host_atom_Å": 0.17, "the_cell's_moment_μB": 1, "moment_on_the_guest_μB": 0.64, "highest_filled_orbital": {"eV": 1.02, "percent_on_the_guest": 53}, "lowest_empty_orbital": {"eV": 2.09, "percent_on_the_guest": 37}}}}, "DD-RSH-CAM": {"moments_and_shares": "Hirshfeld's and Voronoi's, in our DFT code", "nearest_atoms_of_the_replaced_atom_Å": {"As": [2.45, 2.45, 2.45, 2.45]}, "by_charge": {"+1": {"nearest_atoms_Å": {"As": [2.57, 2.57, 2.58, 2.58]}, "guest_off_its_site_Å": 0.03, "largest_move_of_a_host_atom_Å": 0.15, "the_cell's_moment_μB": 0, "highest_filled_orbital": {"eV": -0.33, "percent_on_the_guest": 2}, "lowest_empty_orbital": {"eV": 1.8, "percent_on_the_guest": 44}}, "0": {"nearest_atoms_Å": {"As": [2.6, 2.61, 2.61, 2.62]}, "guest_off_its_site_Å": 0.04, "largest_move_of_a_host_atom_Å": 0.19, "the_cell's_moment_μB": 1, "moment_on_the_guest_μB": 0.64, "highest_filled_orbital": {"eV": 1.01, "percent_on_the_guest": 53}, "lowest_empty_orbital": {"eV": 2.16, "percent_on_the_guest": 38}}, "-1": {"nearest_atoms_Å": {"As": [2.59, 2.59, 2.6, 2.6]}, "guest_off_its_site_Å": 0.06, "largest_move_of_a_host_atom_Å": 0.2, "the_cell's_moment_μB": 2, "moment_on_the_guest_μB": 1.08, "highest_filled_orbital": {"eV": 1.49, "percent_on_the_guest": 48}, "lowest_empty_orbital": {"eV": 2.49, "percent_on_the_guest": 9}}}}}, "structure": {"host": {"relaxed_in": "r²SCAN", "relaxed_by": "our DFT code", "cell": {"a": 4.014, "c": 5.669}, "sites": [["Ga", "1a", 0, 0, 0], ["Al", "1c", 0.5, 0.5, 0.5], ["As", "2g", 0, 0.5, 0.2507]], "starting_structure": "an ordered model of a disordered alloy, made by putting other elements into a structure from the Materials Project or the Crystallography Open Database and relaxing it with the learned potential PET-OMat"}, "defect_in_r²SCAN": {"supercell_vectors_Å": [[-4.014, -8.028, -5.669], [4.014, -8.028, 5.669], [-8.028, 4.014, 5.669]], "the_16_nearest_atoms_from_the_guest_by_charge_Å": {"+1": [["As", 0.0, -2.14, 1.48], ["As", 0.0, 2.13, 1.49], ["As", 2.11, -0.01, -1.53], ["As", -2.12, -0.01, -1.52], ["Al", 4.04, -0.01, 0.0], ["Al", 0.0, 4.05, -0.05], ["Al", 0.01, -4.06, -0.04], ["Ga", 2.06, 2.02, 2.85], ["Ga", -2.06, 2.02, 2.86], ["Ga", 2.06, -2.03, 2.85], ["Al", -4.06, -0.02, -0.02], ["Ga", -2.06, -2.03, 2.86], ["Ga", -2.02, 2.04, -2.91], ["Ga", 2.02, 2.05, -2.91], ["Ga", -2.02, -2.06, -2.9], ["Ga", 2.01, -2.07, -2.9]], "0": [["As", 0.04, 2.13, 1.51], ["As", 0.03, -2.14, 1.5], ["As", -2.1, -0.02, -1.56], ["As", 2.12, -0.03, -1.54], ["Al", 0.04, 4.01, -0.04], ["Al", -4.01, -0.03, -0.05], ["Al", 0.04, -4.03, -0.03], ["Al", 4.04, -0.01, -0.01], ["Ga", -2.01, 2.02, 2.86], ["Ga", -2.01, -2.06, 2.86], ["Ga", -2.0, 2.02, -2.92], ["Ga", 2.07, 2.03, 2.86], ["Ga", 2.07, -2.05, 2.86], ["Ga", -2.0, -2.06, -2.91], ["Ga", 2.06, 2.0, -2.92], ["Ga", 2.06, -2.05, -2.91]]}}}, "notes": {"on all the methods": ["Charges from +1 to −3 were calculated, in a supercell of 48 atoms whose images lie 10.6 Å apart. There, at one mean-value k-point, away from Γ, VASP relaxed 34 defect structures with PBEsol, and then, with r²SCAN, the best at each charge that the defect held. A relaxation stops, often at its first step in the second functional, once it is predicted to gain under 4 meV more in the first or 8 meV in the second (16 after its first step), and that gain is counted. One that runs out of steps may have up to 50 meV left. The size correction (after Kumagai and Oba) uses a static permittivity of 11.8. Of the structures in PBEsol, 12 began from random distortions, at charges of +1, 0 and −1. Where PBEsol left other forms near the best there, the lowest few were relaxed in r²SCAN too. Last, two in PBEsol began from the best structure of a nearby charge. That stage found no clearly lower state that is counted.", "Only the nearest neighbours are listed, so longer bonds may be left out.", "Every value leaves out spin–orbit coupling, which in r²SCAN narrows the host's gap by 0.10 eV (7%).", "The host was relaxed with its symmetry kept. On a coarser k-mesh that both codes took, VASP's gap with the supercell's PAW files differs from our DFT code's in HSE06 by −0.003 eV (−0.2%), and in DD-RSH-CAM by −0.003 eV (−0.2%).", "DD-RSH-CAM's share of exact exchange comes from the electronic permittivity in r²SCAN, and wasn't made self-consistent. Fitted to the screening in the random-phase approximation on r²SCAN's bands, its inverse range is 1.20 Å⁻¹.", "The search can still miss a lower structure. In 91 settled defects of a random sample, twelve further random starting structures at each charge that they held lowered the least energy at some Fermi level by over 0.1 eV in 11, in r²SCAN's first supercell. The median of those falls was 0.4 eV (17% of the gap), and the largest 1.9 eV. Counting unstable charges too, 27 of 424 states fell by over 0.1 eV. This record's values include no such further random structures.", "To scale any error here, 0.1 eV is 5.4% of this crystal's gap in HSE06. The tests and other runs of ours that the methods' notes cite mostly used earlier builds of the programs."], "on r²SCAN": ["Aligned by the mean electrostatic potential, HSE06's valence-band top lies 0.20 eV below r²SCAN's, and its conduction-band bottom 0.19 eV above r²SCAN's, whose gap is 1.45 eV with the supercell's settings. Unless it is said below, a deep level stays put while those edges move, so its depth changes by that edge's shift.", "With r²SCAN, VASP also relaxed the states that are stable or nearly so in a larger supercell, of 96 atoms whose images lie 13.9 Å apart, and corrected them likewise. That changed their energies by +0.06 eV at +1, +0.07 eV at 0, +0.07 eV at 0 with the electron trapped and +0.08 eV at −1. In that cell they and the perfect crystal were last relaxed with four k-points in place of one, which by itself changed their energies by up to 0.05 eV, except that a state with a trapped or a widely spread carrier kept one, and takes that change from a state without it. The results include those changes, while the structures and the relaxation that follows a capture are the first cell's. Any other charge takes the change of the nearest one that was repeated without a trapped carrier. Counting from the valence-band top, the first cell alone gave (+1/0) at 1.23 eV.", "No negative state was found to be stable in the gap (though the crossing (0/−1) lies only 0.05 eV inside the conduction band).", "At a charge of +1, it has 4 As at 2.60 Å, where Al had 4 As at 2.45 Å. At a charge of 0, with one unpaired electron and 75% of the atoms' spin on one Zr, it has 4 As at 2.62 Å, where Al had 4 As at 2.45 Å.", "These energies put the crystal 4 meV per atom above its competing phases of other formulas, which is within the functional's error, so it is taken as level with them, which narrows the chemical potentials' range or fixes them.", "At a charge of 0 the defect can capture a hole from the valence-band top, which frees 1.24 eV. The atoms then move, by 1.2 amu^½ Å in mass-weighted distance, and give 0.10 eV to phonons, so the emission peaks at 1.13 eV. Of that relaxation, 0.04 eV is the correction for the cell's size, mostly for the ions' polarisation beyond it. The motion and its forces are only those within the cell. They relax too little within the cell for the phonons' energy to be told from noise, but by a classical estimate the band is 0.17 eV wide at half its height at 300 K. As it came, that energy is 29 meV, for a Huang–Rhys factor of 3.5, which is only for information. The two states' parabolas cross 3.1 eV up, which is the classical barrier to capture without light. Any error in HSE06's gap passes into these energies. This isn't the light of a transition within Zr's own d or f shells, which wasn't calculated. With so little relaxation the barrier can't be told from noise either. In our tests of an earlier version of this method in GaN, emission peaks were 0.15 to 0.9 eV too low, or 4 to 26% of its gap.", "Where Zr has a partly filled d or f shell, its levels are less sure, since r²SCAN misplaces such a shell.", "These numbers aren't settled, and are only for information. With the Fermi level at the valence-band top, the formation energy came out at 9.72 eV at a charge of −3.", "The chemical potentials rest on energies at 0 K in r²SCAN, by our DFT code, of the elements, the host and any competing phases, each relaxed within its symmetry and searched for lower magnetic states in small cells. Those phases were picked from lists of known and predicted crystals by earlier calculations and learned potentials' estimates, so one may have been missed. Unmeasured cells that seem to be only the host with a little of the guest weren't counted.", "The formation energy depends only on the difference between the two chemical potentials, and other pairs may give the same."], "on HSE06": ["Our DFT code then relaxed the perfect cell and six of the defect's structures in HSE06, on the same lattice. The perfect cell's atoms hardly moved. The valence-band top and the gap of 1.85 eV are HSE06's by our DFT code for the crystal's own cell, whose atoms were relaxed likewise, but on a k-mesh and with its symmetry kept. That hardly changed the gap.", "At each structure's end our DFT code searched for a lower electronic state, with the net spin free. The atoms were held in that search, so it can miss a state that is lower only once they have moved. For the states that count it found none more than 0.03 eV lower.", "With r²SCAN, VASP also relaxed the states that are stable or nearly so in a larger supercell, of 96 atoms whose images lie 13.9 Å apart, and corrected them likewise. That changed their energies by +0.06 eV at +1, +0.07 eV at 0 and +0.08 eV at −1. In that cell they and the perfect crystal were last relaxed with four k-points in place of one, which by itself changed their energies by up to 0.05 eV, except that a state with a trapped or a widely spread carrier kept one, and takes that change from a state without it. HSE06 wasn't run in that cell, and its energies at those charges are given the same changes. Any other charge takes the change of the nearest one that was repeated without a trapped carrier. Where its own electron is spread and not trapped, that state takes the change of the one without it.", "As the Fermi level rises through the gap, the defect's charge goes from +1 to 0. (+1/0) lies 1.21 eV above the valence-band top and 0.64 eV below the conduction-band bottom. No negative state was found to be stable in the gap (though the crossing (0/−1) lies only 0.10 eV inside the conduction band).", "Counting from the valence-band top, the study from r²SCAN's energies, in the same gap, has (+1/0) at 1.24 eV.", "At a charge of +1, it has 4 As at 2.58 Å, where Al had 4 As at 2.45 Å. At a charge of 0, with one unpaired electron and 65% of the atoms' spin on one Zr, it has 4 As at 2.60 Å, where Al had 4 As at 2.45 Å.", "The defect's own relaxation in HSE06 gained 0.00 eV at +1, 0.00 eV at 0, 0.01 eV at −1, 0.01 eV at −2 and 0.01 eV at −3.", "At a charge of 0 the defect can capture a hole from the valence-band top, which frees 1.21 eV. The atoms then move, by 1.2 amu^½ Å in mass-weighted distance, and give 0.10 eV to phonons, so the emission peaks at 1.11 eV. Of that relaxation, 0.04 eV is the correction for the cell's size, mostly for the ions' polarisation beyond it. The motion and its forces are only those within the cell. They relax too little within the cell for the phonons' energy to be told from noise, but by a classical estimate the band is 0.17 eV wide at half its height at 300 K. As it came, that energy is 30 meV, for a Huang–Rhys factor of 3.3, which is only for information. The two states' parabolas cross 3.1 eV up, which is the classical barrier to capture without light. Any error in HSE06's gap passes into these energies. This isn't the light of a transition within Zr's own d or f shells, which wasn't calculated. With so little relaxation the barrier can't be told from noise either. This hybrid's light, as it's calculated here, wasn't checked against measurement.", "Where Zr has a partly filled d or f shell, its levels are less sure, since its starting structures and spins come from semilocal functionals, and a hybrid too can misplace such a shell."], "on DD-RSH-CAM": ["Our DFT code then relaxed the perfect cell and six of the defect's structures in DD-RSH-CAM, on the same lattice. The perfect cell's atoms moved by up to 0.01 Å, which gained 0.01 eV, and the defect's structures were given the same moves beforehand. The valence-band top and the gap of 2.01 eV are DD-RSH-CAM's by our DFT code for the crystal's own cell, whose atoms were relaxed likewise, but on a k-mesh and with its symmetry kept. That narrowed the gap by 0.01 eV. DD-RSH-CAM's share of exact exchange falls from 100% at short range to 10% at long range, which is the inverse of the crystal's electronic permittivity, and is half way between at 0.4 Å.", "At each structure's end our DFT code searched for a lower electronic state, with the net spin free. The atoms were held in that search, so it can miss a state that is lower only once they have moved. For the states that count it found none more than 0.03 eV lower.", "With r²SCAN, VASP also relaxed the states that are stable or nearly so in a larger supercell, of 96 atoms whose images lie 13.9 Å apart, and corrected them likewise. That changed their energies by +0.06 eV at +1, +0.07 eV at 0 and +0.08 eV at −1. In that cell they and the perfect crystal were last relaxed with four k-points in place of one, which by itself changed their energies by up to 0.05 eV, except that a state with a trapped or a widely spread carrier kept one, and takes that change from a state without it. DD-RSH-CAM wasn't run in that cell, and its energies at those charges are given the same changes. Any other charge takes the change of the nearest one that was repeated without a trapped carrier. Where its own electron is spread and not trapped, that state takes the change of the one without it.", "As the Fermi level rises through the gap, the defect's charge goes from +1 to 0, then −1. (+1/0) lies 1.27 eV above the valence-band top and 0.74 eV below the conduction-band bottom. (0/−1) lies 1.97 eV above the valence-band top and 0.04 eV below the conduction-band bottom.", "Counting from the valence-band top, the study from r²SCAN's energies, in HSE06's gap of 1.8 eV, has (+1/0) at 1.24 eV. That puts (+1/0) 0.61 eV below HSE06's conduction-band bottom.", "At a charge of +1, it has 4 As at 2.57 Å, where Al had 4 As at 2.45 Å. At a charge of 0, with one unpaired electron and 64% of the atoms' spin on one Zr, it has 4 As at 2.61 Å, where Al had 4 As at 2.45 Å. At a charge of −1, with two unpaired electrons and 54% of the atoms' spin on one Zr, it has 4 As at 2.59 Å, where Al had 4 As at 2.45 Å.", "The defect's own relaxation in DD-RSH-CAM gained 0.01 eV at +1, 0.00 eV at 0, 0.01 eV at −1, 0.01 eV at −2 and 0.02 eV at −3.", "At a charge of 0 the defect can capture a hole from the valence-band top, which frees 1.27 eV. The atoms then move, by 1.4 amu^½ Å in mass-weighted distance, and give 0.11 eV to phonons, so the emission peaks at 1.17 eV. Of that relaxation, 0.04 eV is the correction for the cell's size, mostly for the ions' polarisation beyond it. The motion and its forces are only those within the cell. They relax too little within the cell for the phonons' energy to be told from noise, but by a classical estimate the band is 0.18 eV wide at half its height at 300 K. As it came, that energy is 29 meV, for a Huang–Rhys factor of 3.7, which is only for information. The two states' parabolas cross 3.1 eV up, which is the classical barrier to capture without light. Any error in DD-RSH-CAM's gap passes into these energies. This isn't the light of a transition within Zr's own d or f shells, which wasn't calculated. With so little relaxation the barrier can't be told from noise either. This hybrid's light, as it's calculated here, wasn't checked against measurement.", "Where Zr has a partly filled d or f shell, its levels are less sure, since its starting structures and spins come from semilocal functionals, and a hybrid too can misplace such a shell.", "The level (0/−1) lies so near the conduction-band bottom that the charge −1 may not be stable."]}, "run_times": ["HSE06 single point, with a search for lower states, in our DFT code, 2 runs (48 atoms): 100 to 101 s each on 8 vCPUs (AMD EPYC, Intel Xeon).", "HSE06 relaxation, with a search for lower states, in our DFT code, 7 runs (48 atoms): 65 to 801 s each on 8 vCPUs (AMD EPYC, Intel Xeon).", "HSE06 band edges of the host in our DFT code (4 atoms): 5 s on 16 vCPUs (AMD EPYC).", "HSE06 relaxation of the host's own cell in our DFT code (4 atoms): 9 s on 8 vCPUs (AMD EPYC).", "HSE06 band edges of the host in our DFT code (4 atoms): 15 s on 8 vCPUs (Intel Xeon).", "DD-RSH-CAM single point, with a search for lower states, in our DFT code, 2 runs (48 atoms): 183 to 229 s each on 8 vCPUs (AMD EPYC, Intel Xeon).", "DD-RSH-CAM relaxation, with a search for lower states, in our DFT code, 7 runs (48 atoms): 120 to 632 s each on 8 vCPUs (AMD EPYC, Intel Xeon).", "DD-RSH-CAM band edges of the host in our DFT code (4 atoms): 6 s on 16 vCPUs (AMD EPYC).", "DD-RSH-CAM relaxation of the host's own cell in our DFT code (4 atoms): 11 s on 8 vCPUs (AMD EPYC).", "DD-RSH-CAM band edges of the host in our DFT code (4 atoms): 22 s on 8 vCPUs (Intel Xeon).", "HSE06 single point of a reference in our DFT code, 2 runs (1 to 2 atoms): 11 to 18 s each on 8 vCPUs (AMD EPYC).", "r²SCAN single point, with a search for lower states, in our DFT code, 3 runs (48 atoms): 27 to 210 s each on 8 vCPUs (AMD EPYC, Intel Xeon).", "r²SCAN single point of a reference in our DFT code, 2 runs (1 to 2 atoms): 2 to 11 s each on 8 vCPUs (AMD EPYC, Intel Xeon).", "G₀W₀ of the host in our DFT code (4 atoms): 7 s on 16 vCPUs (AMD EPYC).", "G₀W₀ of a doped supercell in our DFT code (48 atoms): 61 s on 16 vCPUs (AMD EPYC)."]}